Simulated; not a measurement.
{"formula": "Ho2Te5", "space_group": "Cmcm", "property": "plasma frequency and Fermi velocity", "method": {"name": "r²SCAN+rVV10", "program": "Our DFT code and BoltzTraP2 26.3.1", "known_error": "In our tests on 28 metals, its plasma frequencies missed the measured ones by 13% in the median and were mostly too high, most of all in the magnets Fe and FeSn, at 1.7 and 2.6 times the measured."}, "notes": ["BoltzTraP2 interpolated the bands from 4494 irreducible k-points. The sums over the Fermi surface are at 300 K, without spin–orbit coupling. The plasma frequency is Drude's, unscreened. All electrons are taken to have one mean free path λ, which isn't calculated. Correlations that make electrons heavier are left out.", "The remaining notes are on the crystal's structure and ground state.", "Ho is calculated as trivalent, with its 4f electrons held in the core, so their moment and levels are left out. Its PAW file is pslibrary's, regenerated with an added f projector that was set by agreement with VASP.", "The ground state's values with spin–orbit coupling are our DFT code's without it, plus the changes that VASP finds in r²SCAN, since our DFT code can't add it with our PAW files that hold 4f electrons in the core."], "caution": "Some of these results are doubtful; see the notes after them.", "values": {"plasma_frequency_eV": 5.66, "rms_fermi_velocity_1e5_m_per_s": 14.9, "resistivity_times_mean_free_path_1e-16_ohm_m2": 23.2, "lowest_plasma_frequency_eV": 0.17, "highest_plasma_frequency_eV": 6.96, "resistivity_times_mean_free_path_along_best_axis_1e-16_ohm_m2": 15.4, "resistivity_times_mean_free_path_along_worst_axis_1e-16_ohm_m2": null}, "structure": {"cell": {"a": 4.349, "b": 43.189, "c": 4.331}, "sites": [["Ho", "4c", 0, 0.0991, 0.25], ["Ho", "4c", 0, 0.3072, 0.25], ["Te", "4c", 0, 0.1732, 0.25], ["Te", "4c", 0, 0.379, 0.25], ["Te", "4c", 0, 0.543, 0.25], ["Te", "4c", 0, 0.7502, 0.25], ["Te", "4c", 0, 0.9571, 0.25]], "relaxed_in": "r²SCAN+rVV10", "starting_structure": "a calculated one from the Materials Project"}, "ground_state": {"method": "r²SCAN+rVV10", "program": "our DFT code", "energy_above_hull_meV_per_atom": 15, "magnetic_order_without_4f_moments": "none"}, "notes_on_the_results": {"notes": ["The plasma frequency is 6.96 eV along a, 6.91 along c and 0.17 along b, with a root mean square of 5.66. On their own k-mesh, these sums have 0.16 states per eV and atom at the Fermi level.", "The resistivity times λ is 15.4 × 10⁻¹⁶ Ω m² along a, 15.5 along c and 20000 along b, with a harmonic mean of 23.2. A product of over 999 isn't given as a value, since it is only rough, and the k-mesh's noise can make it far too low.", "A plasma frequency under 0.2 eV may be mostly the k-mesh's noise."]}, "run_times": {"this_property": ["Our DFT code, r²SCAN+rVV10 single point with band energies, 15 runs (14 atoms, 108 k-points): from 16 s (bands at 50 k-points) to 1.9 min (bands at 1,123 k-points) on 16 vCPUs (AMD EPYC), summing to 17 min.", "BoltzTraP2, band interpolation and Boltzmann transport, 5 runs (14 atoms, 6 bands): from 8 s (108 irreducible k-points) to 26 s (1,605 irreducible k-points) on 4 vCPUs (AMD EPYC), summing to 62 s.", "BoltzTraP2, band interpolation and Boltzmann transport (14 atoms, 6 bands, 4,494 irreducible k-points): 3.7 min on 32 vCPUs (AMD EPYC).", "Together these used 6.5 vCPU-hours."]}}